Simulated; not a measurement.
{"formula": "LiRaFeF6", "space_group": "P312", "property": "band gap", "method": {"name": "HSE06, without phonons or spin–orbit coupling, but for the values that name the coupling", "program": "dft", "known_error": "In our tests on 44 magnetic insulators of 3d metals, HSE06 missed the measured gap, mostly an edge of absorption, by 0.7 eV on average, and was usually too wide."}, "notes": ["Whether the gap is direct is judged in the zone of the magnetic cell, which is twice as large as the crystal's primitive cell and folds its bands.", "Excitations within a partly filled d shell can absorb light far below this gap.", "That is with the moments along c, and is only an estimate, since a magnet's band edges may be other states in the two methods.", "The remaining notes are on the crystal's structure and ground state.", "Nearly all the compounds of Ra from which the hull is built are copies of like elements' compounds, so a missing competing phase is likelier than usual.", "r²SCAN+U can choose the wrong magnetic order, or give one to a crystal that really has none."], "caution": "The crystal's structure or ground state is in some doubt; see the notes after the results.", "values": {"band_gap_eV": 5.37, "gap_type": "direct", "least_direct_gap_eV": 5.37, "band_gap_with_spin_orbit_eV": 5.29, "sizes_of_the_largest_moments_within_atomic_spheres_μB": {"Fe": 4.12}}, "structure": {"cell": {"a": 5.296, "c": 5.701}, "sites": [["Li", "1a", 0, 0, 0], ["Ra", "1d", "1/3", "2/3", 0.5], ["Fe", "1e", "2/3", "1/3", 0], ["F", "6l", 0.3456, 0.0627, 0.1975]], "relaxed_in": "r²SCAN+U (U = 2.5 eV on Fe)", "starting_structure": "a guess, made by putting other elements into another crystal's structure, with its cell estimated from like compounds, by learned potentials and a fit to DFT's volumes"}, "ground_state": {"method": "r²SCAN+U", "program": "dft", "energy_above_hull_meV_per_atom": 26, "band_gap_eV": 4.02, "band_gap_with_spin_orbit_eV": 3.95, "magnetic_order": "antiferromagnetic", "kind_of_order_is_decided_in_this_method": false}, "notes_on_the_results": {"notes": ["The gap with spin–orbit coupling is HSE06's, less the 0.08 eV that the coupling takes from the gap in r²SCAN+U on this structure.", "The remaining notes are on the crystal's structure and ground state.", "The magnetic order is undecided, since the lowest states are too close to rank with confidence."]}, "run_times": {"this_property": ["HSE06 single point with band energies (18 atoms, 18 k-points, bands at 8 k-points, spin-polarised): 1.9 min on 32 vCPUs (Intel Xeon)."]}}